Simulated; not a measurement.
{"series": "Guests making the same hops into vacancies of amorphous W₃₆Si₁₄N₅₀, in which only the guest changes", "guest": "Pd", "host": "amorphous W₃₆Si₁₄N₅₀", "what": "One Pd atom on a site of W, hopping into a vacancy of that site's element beside it. A real glass needn't diffuse by vacancies, which can close up, above all when it's warm.", "method": "Plane-wave PAW DFT in our DFT code, in neutral cells at the host's own lattice, with a Gaussian smearing of 0.1 eV and no vibrational terms. r²SCAN relaxed the atoms to about 0.025 eV/Å, and ran climbing-image elastic bands to 0.06, at the one k-point (¼, ¼, ¼) and without the program's default test that a top has only one unstable direction. Its energies are single points with a search for lower electronic states, on a shifted 2×2×2 mesh, with a smooth cutoff centred on 510 eV, and are extrapolated to no smearing. PBEsol and RPBE have the same structures, scaled to the host's volume in that functional, with no relaxation or search of their own, so a very low barrier can come out negative. They start from r²SCAN's state, or for a foreign guest from V to Ni afresh, with a moment on it.", "search": "The learned potential PET-MAD-S 1.6 tried 24 random vacancies, each with up to three of its nearest like atoms. 24 stayed open at both ends of a hop with a barrier, and each took its easiest such hop. r²SCAN ran 12 of them for the host's own atom, and these are among those that it confirmed. So they aren't a fair sample of all its sites, and probably favour that atom over a guest. A guest starts from that atom's band. The potential also relaxed three bowed paths for it, and r²SCAN ran the lowest that went another way, if that was about as low. Other neighbours' hops, and the vacancy's way back round the guest, weren't tried.", "definitions": "The substitution energy is that of exchanging a host atom for the guest, with both elements as reservoirs. It and the binding count from any lower state to which the host relaxed once its atom was put back (host_settled_by_eV). A vacancy's formation energy is against its own element too. The binding is positive where the guest makes the vacancy cheaper to form. The barrier is the path's top over its start. The activation over the host's own atom is the guest's barrier, less that atom's on the same hop and less the binding. An element's reference is its crystal, relaxed in each functional: face-centred cubic Pd (μB an atom: 0.4 in r²SCAN, 0.2 in PBEsol, 0.4 in RPBE, though the real metal is no magnet); body-centred cubic W. A rate is (kT/h) exp(−barrier/kT), with that prefactor assumed, for a guest that is already at the start. It ignores the hop back, and so is no rate of diffusion. Neighbours lie within 0.45 Å of the sum of the two covalent radii. Charges and volumes are Bader's, and are null where the program warned of unstable basins at or beside the guest, and for Be, whose charges proved erratic. Moments are Hirshfeld's, and in a host that is otherwise no magnet a small one on the cell alone may be an artefact. atoms_near lists those within 3.6 Å of the guest, by their x, y and z from it in Å. band is at the one k-point, and gives each image's distance of the guest from its start in Å, and its energy in eV. Of the other bands, an unfinished one was usually stopped as too high, so its top is no saddle, and one to no well ends under 0.05 eV below its top. band's_warnings are the program's own codes. estimated_change_at_a_relaxed_volume_eV comes from the pressures and the bulk modulus, and isn't included in any value.", "lab_check": "This sort of host hasn't been checked. In metallic glasses, changes between guests in the main method's mean activation over the host's own atom missed those in measured activation energies of diffusion by 105% of their size.", "known_errors": "Sites differ, and one guest's barriers in one host scatter by a median 60% of their mean. A missed path leaves a barrier too high. Twice as many bowed paths from another seed moved 48 barriers by a mean of 0.000 eV (0.0% of their mean size). Going from the one k-point to the mesh moved 1309 barriers of voids and vacancies by a mean of 0.05 eV (5% of their mean size), and a 3×3×3 mesh then moved 16 voids' barriers by a mean of 0.02 eV (1% of their mean size). VASP's r²SCAN, on the same structures, differed from 23 barriers by a mean of 0.005 eV (0.5% of their mean size). The test of a top's order left 13 voids' barriers unchanged, 12 of them in metallic glasses. Three more, in trial cells of nitrides, gave no comparison, as the repeat found a lower start. No larger cell was tried.", "the_host": {"cells": "3 periodic cells with no surface, chosen from four or five for a low energy and no strong Bragg peak, though so small a cell can be partly ordered or demixed. Learned potentials quenched them from the melt (NEP89, under 1 GPa, at about 100 K/ps; PET-MAD-S 1.6 at about 200 K/ps), with springs to keep hot anions from pairing. The learned PET-MAD-S 1.6 annealed each briefly and kept whichever of 410 or more local disturbances, swaps of unlike atoms among them, lowered it, and r²SCAN relaxed it to about zero stress. Such a glass can still settle further, and a deposited film can be more porous, less pure or crystalline.", "atoms_in_a_cell": {"N": 56, "Si": 16, "W": 40}, "in_r²SCAN_without_spin": {"density_g_cm3": 10.64, "one_cell's_rough_bulk_modulus_GPa": 210, "states_at_the_Fermi_level_per_eV_and_atom": 0.23}}, "over_the_hops": {"on_W_sites": {"substitution_energy_eV": {"count": 4, "mean": {"r²SCAN": 0.27, "PBEsol": 0.35, "RPBE": 0.25}, "r²SCAN's_range": [-0.73, 1.05], "r²SCAN's_standard_error": 0.37, "methods'_agreement_beyond_0.05_eV": {"on_each_member's_sign": {"agree": 4, "disagree": 0}, "on_each_pair's_order": {"agree": 6, "disagree": 0}}}, "barrier_eV": {"count": 2, "mean": {"r²SCAN": 0.98, "PBEsol": 1.03, "RPBE": 0.87}, "r²SCAN's_range": [0.9, 1.06], "r²SCAN's_standard_error": 0.08, "methods'_agreement_beyond_0.05_eV": {"on_each_member's_sign": {"agree": 2, "disagree": 0}, "on_each_pair's_order": {"agree": 1, "disagree": 0}}}, "activation_over_the_host's_own_atom_eV": null}}, "hops": [{"hop": 1, "cell": 1, "between_sites_of": "W", "no_barrier": "From both sites the guest relaxed to within 1 Å of one place, so it makes no hop between them.", "substitution_energy_eV": {"r²SCAN": -0.73, "PBEsol": -0.7, "RPBE": -0.78}, "in_r²SCAN": {"with_no_vacancy": {"distance_from_the_site_Å": 0.3, "neighbours": {"N": {"count": 2, "shortest_Å": 2.45, "mean_Å": 2.45}, "Si": {"count": 3, "shortest_Å": 2.38, "mean_Å": 2.63}, "W": {"count": 4, "shortest_Å": 2.55, "mean_Å": 2.8}}, "charge_e": -0.42, "volume_Å³": 18.0, "moment_μB": 0.0}, "at_the_start": {"neighbours": {"N": {"count": 1, "shortest_Å": 2.38, "mean_Å": 2.38}, "Si": {"count": 3, "shortest_Å": 2.33, "mean_Å": 2.65}, "W": {"count": 4, "shortest_Å": 2.84, "mean_Å": 3.01}}, "charge_e": -0.4, "volume_Å³": 21.6, "moment_μB": 0.0, "atoms_near": "Si 0.46 1.81 1.40; N -0.98 -2.16 0.11; Si 0.53 -0.59 -2.63; W -2.65 -1.02 0.11; Si 2.17 1.38 -1.27; W 2.44 -1.14 -1.08; N 2.55 -1.21 0.96; W 0.50 -2.78 -1.11; N 1.65 1.11 2.48; W -2.23 1.24 2.02; N 1.03 2.09 -2.32; N 0.60 3.20 0.54; N -2.49 -0.73 2.09; N -2.41 -1.39 -2.02"}}}, {"hop": 2, "cell": 1, "between_sites_of": "W", "no_binding": "The guest's places with and without the vacancy are 1.3 Å apart, so the difference between two sites might count as binding.", "doubts": ["Some of these results are doubtful; see the notes after them."], "barrier_eV": {"r²SCAN": 0.9, "PBEsol": 0.84, "RPBE": 0.74}, "end_over_start_eV": {"r²SCAN": 0.32, "PBEsol": 0.08, "RPBE": 0.29}, "substitution_energy_eV": {"r²SCAN": 1.05, "PBEsol": 1.26, "RPBE": 0.89}, "log10_of_the_hop's_rate_per_s": {"100 °C": {"r²SCAN": 0.7, "PBEsol": 1.5, "RPBE": 2.9, "spread": 2.2}, "400 °C": {"r²SCAN": 6.4, "PBEsol": 6.8, "RPBE": 7.6, "spread": 1.2}}, "in_r²SCAN": {"with_no_vacancy": {"distance_from_the_site_Å": 0.6, "neighbours": {"N": {"count": 3, "shortest_Å": 2.05, "mean_Å": 2.2}, "Si": {"count": 1, "shortest_Å": 2.39, "mean_Å": 2.39}, "W": {"count": 6, "shortest_Å": 2.71, "mean_Å": 3.0}}, "charge_e": 0.09, "volume_Å³": 15.9, "moment_μB": 0.0}, "at_the_start": {"neighbours": {"N": {"count": 3, "shortest_Å": 2.09, "mean_Å": 2.13}, "W": {"count": 4, "shortest_Å": 2.72, "mean_Å": 3.02}}, "charge_e": 0.29, "volume_Å³": 17.0, "moment_μB": 0.0, "cell's_moment_μB": 0.5, "atoms_near": "N -1.99 -0.53 -0.32; N 1.99 0.45 0.43; N 0.42 0.86 -2.00; W 0.59 -1.03 2.45; N -1.44 -0.56 2.36; N 0.12 -2.86 -0.50; W -0.56 1.38 2.55; Si 1.90 2.15 0.80; Si 2.87 -0.05 -1.01; W -2.87 0.26 1.08; N 0.79 2.44 2.02; N 1.94 -2.25 1.44; W -1.31 0.75 -2.95; N -2.18 1.98 1.70; N -1.21 -1.27 -2.92; Si 3.06 -0.86 1.46; N -1.67 2.58 -1.69; W 0.39 2.88 -2.07; W 0.01 -2.73 -2.35"}, "at_the_top": {"neighbours": {"N": {"count": 4, "shortest_Å": 2.07, "mean_Å": 2.28}, "W": {"count": 5, "shortest_Å": 2.67, "mean_Å": 3.09}}, "charge_e": 0.34, "volume_Å³": 16.9, "moment_μB": 0.0, "atoms_near": "N 0.26 -2.00 -0.46; N -1.85 0.75 -0.70; N 2.01 1.27 0.42; N -1.05 0.49 2.22; W 0.87 -0.18 2.52; W 0.08 -1.86 -2.30; N 2.22 -1.43 1.42; N 0.48 2.07 -2.22; W 0.66 -2.80 1.32; W -2.78 1.34 0.86; Si 2.94 0.85 -1.03; N -1.15 -0.46 -2.98; W -1.24 1.48 -2.86; Si 3.17 0.07 1.44; W -2.83 -0.77 -1.89; N -2.77 -2.16 -0.67; Si 1.88 2.95 0.80"}, "moving_most_across_the_top": "the guest", "at_the_end": {"neighbours": {"N": {"count": 3, "shortest_Å": 2.02, "mean_Å": 2.07}, "W": {"count": 5, "shortest_Å": 2.66, "mean_Å": 2.88}}, "charge_e": 0.33, "volume_Å³": 16.5, "moment_μB": 0.0, "cell's_moment_μB": 0.4}, "jump_Å": 1.72, "neighbours_left_behind": 4, "other_atoms_that_moved_over_1_Å": [], "band": [[0.0, 0.0], [0.4, 0.27], [1.1, 0.26], [1.2, 0.14], [1.2, 0.33], [0.9, 0.61], [0.9, 0.86], [1.4, 0.36], [1.7, 0.26], [1.7, 0.38], [1.7, 0.37]], "band's_warnings": ["neb_end_point"], "moved_with_spin": false, "rise_in_the_cell's_pressure_from_start_to_top_GPa": 0.26, "estimated_change_at_a_relaxed_volume_eV": {"barrier": -0.01}}, "notes_on_the_results": {"doubts": ["At the end, the guest lies over 1 Å from its place in the hop of the host's own atom."]}}, {"hop": 3, "cell": 2, "between_sites_of": "W", "no_barrier": "The guest hardly rests at its start, as its path rises by under 0.05 eV, on the band or in the single points.", "no_binding": "The pair falls from its start with hardly any barrier, so that is no resting place.", "doubts": ["Some of these results are doubtful; see the notes after them."], "substitution_energy_eV": {"r²SCAN": 0.46, "PBEsol": 0.47, "RPBE": 0.65}, "host_settled_by_eV": {"r²SCAN": 0.35}, "in_r²SCAN": {"with_no_vacancy": {"distance_from_the_site_Å": 0.7, "neighbours": {"N": {"count": 2, "shortest_Å": 2.16, "mean_Å": 2.23}, "Si": {"count": 2, "shortest_Å": 2.28, "mean_Å": 2.52}, "W": {"count": 6, "shortest_Å": 2.68, "mean_Å": 2.96}}, "charge_e": -0.47, "volume_Å³": 17.2, "moment_μB": 0.0, "cell's_moment_μB": 0.5}, "at_the_start": {"neighbours": {"N": {"count": 2, "shortest_Å": 2.11, "mean_Å": 2.3}, "Si": {"count": 2, "shortest_Å": 2.32, "mean_Å": 2.6}, "W": {"count": 5, "shortest_Å": 2.83, "mean_Å": 2.92}}, "charge_e": -0.17, "volume_Å³": 17.2, "moment_μB": 0.0, "atoms_near": "N 0.85 -1.65 1.01; Si -1.39 1.75 0.62; N -0.05 0.68 -2.40; N -0.20 -1.98 -1.63; N 1.23 1.16 2.05; W -2.63 -0.62 0.83; W 0.02 2.40 -1.51; Si 0.56 -0.92 -2.68; W 2.24 -1.88 -0.44; W 1.68 2.37 0.58; W 2.48 -0.34 1.66; Si -1.88 -2.12 -1.74; N 2.06 2.22 -1.49; N -2.44 -2.40 -0.08; N 2.34 -1.02 -2.43"}}, "notes_on_the_results": {"doubts": ["The host settled by 0.3 eV around this guest, so its cell is no longer quite the one that other guests met."]}}, {"hop": 4, "cell": 3, "between_sites_of": "W", "no_binding": "Beside the vacancy the guest led to an arrangement that is lower for the host's own atom too, and that gain would count as binding.", "barrier_eV": {"r²SCAN": 1.06, "PBEsol": 1.21, "RPBE": 1.0}, "end_over_start_eV": {"r²SCAN": 0.61, "PBEsol": 0.61}, "substitution_energy_eV": {"r²SCAN": 0.29, "PBEsol": 0.37, "RPBE": 0.24}, "log10_of_the_hop's_rate_per_s": {"100 °C": {"r²SCAN": -1.5, "PBEsol": -3.5, "RPBE": -0.6, "spread": 2.9}, "400 °C": {"r²SCAN": 5.2, "PBEsol": 4.1, "RPBE": 5.6, "spread": 1.5}}, "host_settled_by_eV": {"r²SCAN": 0.08}, "in_r²SCAN": {"with_no_vacancy": {"distance_from_the_site_Å": 0.6, "neighbours": {"N": {"count": 2, "shortest_Å": 2.18, "mean_Å": 2.24}, "Si": {"count": 1, "shortest_Å": 2.34, "mean_Å": 2.34}, "W": {"count": 5, "shortest_Å": 2.58, "mean_Å": 2.8}}, "charge_e": -0.36, "volume_Å³": 17.4, "moment_μB": 0.0}, "at_the_start": {"neighbours": {"N": {"count": 4, "shortest_Å": 2.14, "mean_Å": 2.31}, "Si": {"count": 1, "shortest_Å": 2.58, "mean_Å": 2.58}, "W": {"count": 4, "shortest_Å": 2.6, "mean_Å": 2.77}}, "charge_e": 0.13, "volume_Å³": 15.4, "moment_μB": 0.0, "cell's_moment_μB": 0.3, "atoms_near": "N 0.68 1.94 0.59; N 0.28 0.35 -2.16; N 2.24 -0.81 0.12; N 0.37 -1.29 2.10; Si -0.77 -2.46 0.11; W -1.63 0.86 -1.84; W -1.22 -0.07 2.44; W -2.68 -0.94 -0.21; W 1.51 -2.34 0.89; Si -0.73 2.83 0.49; N -1.90 2.05 1.56; Si 1.28 -0.73 -2.96; N -3.03 -0.38 1.66; Si 2.15 2.71 0.58"}, "at_the_top": {"neighbours": {"N": {"count": 3, "shortest_Å": 1.98, "mean_Å": 2.05}, "W": {"count": 2, "shortest_Å": 2.61, "mean_Å": 2.67}}, "charge_e": 0.39, "volume_Å³": 17.3, "moment_μB": 0.0, "atoms_near": "N -0.44 -1.53 1.18; N 0.08 1.96 -0.48; N 1.67 -1.12 -0.76; W -1.96 -0.29 1.69; W 0.79 -2.63 -0.07; N -0.35 0.14 -2.93; Si -1.40 2.69 -0.35; Si -1.44 -2.51 -1.03; Si 1.57 2.65 -0.30; N -2.51 1.83 0.72; N 2.76 1.71 0.54; N 1.59 -0.35 2.89; W -2.19 0.52 -2.69; Si 2.90 -0.92 -1.91"}, "moving_most_across_the_top": "the guest", "at_the_end": {"neighbours": {"N": {"count": 5, "shortest_Å": 2.07, "mean_Å": 2.21}, "Si": {"count": 1, "shortest_Å": 2.8, "mean_Å": 2.8}, "W": {"count": 3, "shortest_Å": 2.74, "mean_Å": 2.86}}, "charge_e": 0.53, "volume_Å³": 15.1, "moment_μB": 0.0, "cell's_moment_μB": 0.7}, "jump_Å": 2.5, "neighbours_left_behind": 4, "other_atoms_that_moved_over_1_Å": [], "band": [[0.0, 0.0], [0.2, 0.3], [1.1, 1.07], [1.7, 0.99], [2.4, 0.63], [2.5, 0.62], [2.5, 0.58]], "moved_with_spin": false, "rise_in_the_cell's_pressure_from_start_to_top_GPa": 1.15, "estimated_change_at_a_relaxed_volume_eV": {"barrier": -0.03}}}], "run_times": ["r²SCAN relaxations and elastic bands in our DFT code, for a hop into a vacancy, 4 runs (111 atoms): 37 to 59 s each on one H200.", "searches for lower electronic states, and single points in r²SCAN, PBEsol and RPBE, in our DFT code, 6 runs (111 to 112 atoms): 36 to 115 s each on one H200.", "a search for paths on the learned potential PET-MAD-S 1.6, 4 runs (111 atoms): 358 to 402 s each on 4 vCPUs (Intel Xeon).", "r²SCAN relaxations and elastic bands in our DFT code, for a hop into a vacancy, 4 runs (111 atoms): 17 to 64 s each on one H100.", "searches for lower electronic states, and single points in r²SCAN, PBEsol and RPBE, in our DFT code, 11 runs (111 to 112 atoms): 31 to 125 s each on one H100.", "r²SCAN relaxations in our DFT code, of a guest on the host's site, 4 runs (112 atoms): 365 to 492 s each on 8 vCPUs (Intel Xeon).", "r²SCAN relaxation of an element's crystal in our DFT code, 2 runs (1 atoms): 9 s each on 8 vCPUs (AMD EPYC).", "PBEsol relaxation of an element's crystal in our DFT code, 2 runs (1 atoms): 7 to 9 s each on 8 vCPUs (AMD EPYC).", "RPBE relaxation of an element's crystal in our DFT code, 2 runs (1 atoms): 8 s each on 8 vCPUs (AMD EPYC)."]}